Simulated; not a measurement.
{"formula": "K3SbSe4", "space_group": "R3c", "property": "electronic permittivity and Born charges", "method": {"name": "HSE06 perturbation theory, with the ions held, on the structure from r²SCAN+rVV10", "program": "dft", "known_error": "In our tests of HSE06 on 19 crystals without moments, the electronic permittivity was typically 2% from the measured one, and at worst 35% too low."}, "notes": ["The indices and the reflectance, at normal incidence, hold well below the gap and above the vibrations, and the polarisability is by Clausius and Mossotti's relation. A single permittivity is a mean over directions, and the single index and the reflectance follow from the mean electronic permittivity. The principal indices are listed lowest first, and the birefringence is their spread.", "Tensors have x along a and y in the plane of a and b, and a Born tensor is that of the atom at its site's listed position, with a row for each direction of the field. An element's sites are numbered in the structure's order.", "The structure's stability wasn't tested in HSE06.", "The values leave out spin–orbit coupling.", "The remaining notes are on the crystal's structure and ground state.", "The gap in r²SCAN+rVV10 is typically 20 to 30% too narrow, by our tests."], "values": {"electronic_permittivity": 4.27, "refractive_index": 2.07, "principal_refractive_indices": [2.059, 2.059, 2.079], "birefringence": 0.019, "reflectance_below_the_gap": 0.121, "electronic_polarisability_Å3_per_formula_unit": 31.3, "electronic_permittivity_tensor": [[4.24, 0, 0], [0, 4.24, 0], [0, 0, 4.32]], "born_charges_e": [{"site": "K", "mean": 1.2, "tensor": [[1.29, 0.16, 0.13], [0.07, 1.13, 0], [0.13, 0.1, 1.2]]}, {"site": "Sb", "mean": 2.61, "tensor": [[2.59, 0.02, 0], [-0.02, 2.59, 0], [0, 0, 2.67]]}, {"site": "Se1", "mean": -1.48, "tensor": [[-1.32, 0.02, 0], [-0.02, -1.32, 0], [0, 0, -1.78]]}, {"site": "Se2", "mean": -1.58, "tensor": [[-1.62, -0.32, 0.11], [-0.25, -1.64, 0.12], [0.13, 0.14, -1.49]]}]}, "structure": {"cell": {"a": 11.426, "c": 13.335}, "sites": [["K", "18b", 0.0058, 0.4723, 0], ["Sb", "6a", 0, 0, 0.0069], ["Se", "6a", 0, 0, 0.3202], ["Se", "18b", 0.0951, 0.5296, 0.735]], "relaxed_in": "r²SCAN+rVV10", "starting_structure": "a measured one from the Crystallography Open Database"}, "ground_state": {"method": "r²SCAN+rVV10", "program": "dft", "energy_above_hull_meV_per_atom": 0, "magnetic_order": "none"}, "run_times": {"this_property": ["HSE06 single point (16 atoms, 3×3×3 k-mesh): 45 s on 16 vCPUs (AMD EPYC).", "HSE06 DFPT permittivity and Born charges with their ground state (16 atoms, 3×3×3 k-mesh, further k-points of its own for the field's response): 94 s on 32 vCPUs (AMD EPYC).", "Together these used 62 vCPU-minutes."]}}